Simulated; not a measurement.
{"formula": "Cd4Te3S", "space_group": "Pmm2", "property": "point defect", "of": {"defect": "Te on S's site"}, "method": {"name": "DD-RSH-CAM supercell at one k-point, with the atoms held where r²SCAN+rVV10 left them after a search in PBEsol, and corrected for its size", "program": "VASP 6.6.1, with our DFT code for the band gap and the permittivities, and pydefect 0.10.1 for the correction", "known_error": "This sort of defect wasn't checked systematically, but donors' levels deeper than 0.1 eV were 0.4 eV from measured ones on average, and anion vacancies' 0.2 eV."}, "notes": ["Charges from +2 to −2 were calculated, in a supercell of 48 atoms whose images lie 11.0 Å apart. There, at one mean-value k-point, away from Γ, VASP relaxed 17 defect structures with PBEsol, and then, with r²SCAN+rVV10, the best at each charge that the defect held. A relaxation stops, often at its first step in the second functional, once it is predicted to gain under 4 meV more in the first or 8 meV in the second, and that gain is counted. One that runs out of steps may have up to 50 meV left. The size correction (after Kumagai and Oba) uses a static permittivity of 10.3 to 10.6 by axis.", "An electron that might trap itself beside it wasn't sought. Only the nearest neighbours are listed, so longer bonds may be left out.", "The remaining notes are on the crystal's structure and ground state.", "Without spin–orbit coupling, a narrow gap in r²SCAN+rVV10 of a compound of Sb, Te, Hg or Tl can be too wide as well as too narrow.", "With spin–orbit coupling a gap in r²SCAN+rVV10 is usually too narrow, so it needn't be nearer the real one than the gap without."], "caution": "The crystal's structure or ground state is in some doubt; see the notes after the results.", "values": {"host_band_gap_eV": 1.7, "stable_charges": [0], "transition_levels": []}, "structure": {"cell": {"a": 4.493, "b": 9.017, "c": 6.305}, "sites": [["Cd", "1a", 0, 0, 0], ["Cd", "1b", 0, 0.5, 0.0561], ["Cd", "2h", 0.5, 0.2697, 0.4989], ["Te", "1c", 0.5, 0, 0.2673], ["Te", "2g", 0, 0.2628, 0.7653], ["S", "1d", 0.5, 0.5, 0.2623]], "relaxed_in": "r²SCAN+rVV10", "starting_structure": "a calculated one, made by putting other elements into a structure from the Materials Project or the Crystallography Open Database and relaxing it with the learned potential PET-OMat"}, "ground_state": {"method": "r²SCAN+rVV10", "program": "our DFT code", "energy_above_hull_meV_per_atom": 21, "magnetic_order": "none"}, "notes_on_the_results": {"notes": ["VASP then ran DD-RSH-CAM on one of the defect's structures and on the perfect cell, with the atoms held. Those are the states that were stable in r²SCAN or might become so, and the hybrid hasn't tested any other charge. The valence-band top is the perfect cell's highest level, moved by r²SCAN's step from its k-point to the true top, and the gap of 1.7 eV is DD-RSH-CAM's by our DFT code. These values leave out spin–orbit coupling, which narrows the ground state's gap by 0.18 eV. DD-RSH-CAM's share of exact exchange falls from 100% at short range to 14% at long range, which is the inverse of the crystal's electronic permittivity, and is half way between at 0.4 Å.", "The defect is neutral at every Fermi level, with no level found in the gap. No positive state was found to be stable in the gap. No negative state was found to be stable in the gap.", "Counting from the valence-band top, the study from r²SCAN+rVV10's energies, in HSE06's gap of 1.3 eV, has no level in the gap.", "At a charge of 0, it has 4 Cd at 2.79 to 2.82 Å, where S had 4 Cd at 2.56 to 2.60 Å.", "The remaining notes are on the crystal's structure and ground state.", "Another structure of this formula, one from Alexandria in space group Pmn2_1, lies 7 meV per atom below the crystal."]}, "run_times": {"this_property": ["Our DFT code, r²SCAN DFPT permittivity and Born charges with their ground state (8 atoms, 96 k-points, 350-point k-mesh for the density and further k-points of its own for the field's response): 3.5 min on 4 vCPUs (AMD EPYC 9R45).", "Our DFT code, RPA@r²SCAN dielectric matrix at one q-point with its ground state (8 atoms, 2 k-points, 1,066 empty bands, 150 eV screening cutoff): 25 s on 16 vCPUs (AMD EPYC).", "Our DFT code, DD-RSH-CAM single point (8 atoms, 72 k-points): 2.2 min on 16 vCPUs (AMD EPYC).", "Our DFT code, r²SCAN single point, 2 runs (8 atoms): 12 s (140 k-points) and 21 s (36 k-points) on 4 vCPUs (AMD EPYC).", "Our DFT code, r²SCAN single point with band energies, 4 runs (8 atoms): from 11 s (96 k-points, bands at 4 k-points) to 65 s (96 k-points, bands at 108 k-points) on 4 vCPUs, summing to 2.3 min.", "Our DFT code, HSE06 single point (8 atoms, 72 k-points): 81 s on 16 vCPUs (AMD EPYC).", "Our DFT code, r²SCAN DFPT Γ-point phonons, permittivity and Born charges with their ground state (8 atoms, 96 k-points, 350-point k-mesh for the density and further k-points of its own for the field's response): 9.9 min on 4 vCPUs (Intel Xeon Platinum 8488C).", "pydefect, finite-size charge corrections, 14 runs: 2 to 3 s each on 4 vCPUs (AMD EPYC), summing to 29 s.", "Its runs, timed or not, include those on the perfect crystal, and the semilocal search for the defect's structures."]}}